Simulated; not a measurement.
{"formula": "Rb2Se3O7", "space_group": "P-1", "property": "electric field gradients and quadrupole couplings", "method": {"name": "r²SCAN", "program": "dft", "known_error": "In our tests on 74 crystals, 83 quadrupole couplings of various elements lay typically 10% from the measured ones, and within 25% four times in five, though small ones can be far off."}, "notes": ["The gradients are for atoms at rest. Vzz is the tensor's principal value of largest size. A coupling is the size of eQVzz/h, for the isotope's tabulated quadrupole moment Q (Stone, IAEA, INDC(NDS)-0833, 2021). A site's number counts its element's sites in the structure's order.", "The remaining notes are on the crystal's structure and ground state.", "The gap in r²SCAN is typically 20 to 30% too narrow, by our tests."], "caution": "Some of these results are doubtful; see the notes after them.", "values": {"sites": {"Rb1": {"Vzz_1e21_V_per_m2": 4.01, "asymmetry": 0.76, "Vzz_axis": "at 89° to its shortest bond (to O)", "isotope": "87Rb", "quadrupole_coupling_size_MHz": 13.0, "highest_NQR_line_MHz": 7.08}, "Rb2": {"Vzz_1e21_V_per_m2": 5.25, "asymmetry": 0.17, "Vzz_axis": "at 79° to its shortest bond (to O)", "isotope": "87Rb", "quadrupole_coupling_size_MHz": 16.9, "highest_NQR_line_MHz": 8.51}, "Se1": {"Vzz_1e21_V_per_m2": -37.1, "asymmetry": 0.68}, "Se2": {"Vzz_1e21_V_per_m2": -39.4, "asymmetry": 0.24}, "Se3": {"Vzz_1e21_V_per_m2": -39.0, "asymmetry": 0.71}, "O1": {"Vzz_1e21_V_per_m2": 13.4, "asymmetry": 0.4, "isotope": "17O", "quadrupole_coupling_size_MHz": 8.31, "highest_NQR_line_MHz": 2.42}, "O2": {"Vzz_1e21_V_per_m2": 12.6, "asymmetry": 0.96, "isotope": "17O", "quadrupole_coupling_size_MHz": 7.82, "highest_NQR_line_MHz": 2.08}, "O3": {"Vzz_1e21_V_per_m2": 13.4, "asymmetry": 0.39, "isotope": "17O", "quadrupole_coupling_size_MHz": 8.27, "highest_NQR_line_MHz": 2.41}, "O4": {"Vzz_1e21_V_per_m2": 12.4, "asymmetry": 0.36, "isotope": "17O", "quadrupole_coupling_size_MHz": 7.65, "highest_NQR_line_MHz": 2.24}, "O5": {"Vzz_1e21_V_per_m2": 13.0, "asymmetry": 0.39, "isotope": "17O", "quadrupole_coupling_size_MHz": 8.02, "highest_NQR_line_MHz": 2.34}, "O6": {"Vzz_1e21_V_per_m2": 13.9, "asymmetry": 0.72, "isotope": "17O", "quadrupole_coupling_size_MHz": 8.6, "highest_NQR_line_MHz": 2.38}, "O7": {"Vzz_1e21_V_per_m2": 15.3, "asymmetry": 0.14, "isotope": "17O", "quadrupole_coupling_size_MHz": 9.45, "highest_NQR_line_MHz": 2.82}}}, "structure": {"cell": {"a": 6.564, "b": 6.989, "c": 11.144, "alpha": 76.95, "beta": 74.26, "gamma": 72.25}, "sites": [["Rb", "2i", 0.0484, 0.3423, 0.3364], ["Rb", "2i", 0.3009, 0.385, 0.9356], ["Se", "2i", 0.1145, 0.8581, 0.2088], ["Se", "2i", 0.3761, 0.9409, 0.8189], ["Se", "2i", 0.4593, 0.2549, 0.5592], ["O", "2i", 0.05, 0.7066, 0.1385], ["O", "2i", 0.1331, 0.9043, 0.7942], ["O", "2i", 0.1997, 0.2906, 0.5574], ["O", "2i", 0.2959, 0.9628, 0.1028], ["O", "2i", 0.4566, 0.4003, 0.6585], ["O", "2i", 0.4808, 0.0108, 0.3412], ["O", "2i", 0.4884, 0.296, 0.1501]], "relaxed_in": "r²SCAN", "starting_structure": "a guess, made by putting other elements into another crystal's structure, and relaxing or resizing it with learned potentials"}, "ground_state": {"method": "r²SCAN", "program": "dft", "energy_above_hull_meV_per_atom": 0, "magnetic_order": "none"}, "notes_on_the_results": {"notes": ["Where the asymmetry is near 1, Vzz's sign and axis say little."]}, "run_times": {"this_property": ["r²SCAN single point with electric field gradients (24 atoms, 90 k-points): 24 s on 16 vCPUs (Intel Xeon)."]}}